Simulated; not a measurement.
{"formula": "BiGaIr2S6", "space_group": "P2_1/m", "property": "point defect", "of": {"defect": "Pb on Bi's site"}, "method": {"name": "r²SCAN supercell at one k-point, searched from several starting structures in PBEsol, corrected for its size, and set against HSE06's band edges", "program": "VASP 6.6.1, with our DFT code for the band edges and the permittivity, and pydefect 0.10.1 for the correction", "known_error": "Twenty-four acceptors' levels were 0.26 eV from measured ones on average, and mostly too deep; formation energies were 0.5 eV off for Schottky and Frenkel pairs, nearly all in halides, and a like calculation of neutral oxygen vacancies was 0.8 eV off."}, "notes": ["Charges from +1 to −1 were calculated, in a supercell of 60 atoms whose images lie 10.6 Å apart. There, at one mean-value k-point, away from Γ, VASP relaxed eight defect structures with PBEsol, and then, with r²SCAN, the best at each charge that the defect held. A relaxation stops, often at its first step in the second functional, once it is predicted to gain under 4 meV more in the first or 8 meV in the second, and that gain is counted. One that runs out of steps may have up to 50 meV left. The size correction (after Kumagai and Oba) uses a static permittivity of 13 to 26 by axis.", "Only the nearest neighbours are listed, so longer bonds may be left out."], "caution": "The crystal's structure or ground state is in some doubt; see the notes after the results.", "structure": {"cell": {"a": 10.56, "b": 3.683, "c": 11.565, "beta": 116.24}, "sites": [["Bi", "2e", 0.0995, 0.25, 0.372], ["Ga", "2e", 0.6623, 0.25, 0.9211], ["Ir", "2e", 0.2516, 0.25, 0.7526], ["Ir", "2e", 0.4572, 0.25, 0.3532], ["S", "2e", 0.0499, 0.25, 0.7963], ["S", "2e", 0.2537, 0.25, 0.1446], ["S", "2e", 0.4587, 0.25, 0.7228], ["S", "2e", 0.6322, 0.25, 0.5699], ["S", "2e", 0.6399, 0.25, 0.107], ["S", "2e", 0.8554, 0.25, 0.3917]], "relaxed_in": "r²SCAN", "starting_structure": "a calculated one from the Open Quantum Materials Database"}, "values": {"host_band_gap_eV": 1.65, "stable_charges": [0, -1], "transition_levels": [{"charges": "0/-1", "above_valence_band_eV": 0.04, "below_conduction_band_eV": 1.61, "kind": "shallow acceptor"}], "formation_energy_with_fermi_level_at_valence_band_top_eV": {"0": 1.04, "-1": 1.08}, "formation_energy_with_fermi_level_in_mid_gap_eV": 0.26, "growth_for_these_energies": {"favours_the_defect": "most", "chemical_potentials_from_elements_at_0_K_eV": {"Pb": -1.37, "Bi": -0.67}, "in_equilibrium_with": ["the phases into which the crystal would decompose, in its place", "solid BiGa₂S₄ from the Materials Project", "solid PbGa₂S₄ from the Materials Project"]}}, "ground_state": {"method": "r²SCAN", "program": "our DFT code", "energy_above_hull_meV_per_atom": 28, "magnetic_order": "none"}, "notes_on_the_results": {"notes": ["Aligned by the mean electrostatic potential, HSE06's valence-band top lies 0.45 eV below r²SCAN's, and its conduction-band bottom 0.24 eV above r²SCAN's, whose gap is 0.96 eV with the supercell's settings. These values leave out spin–orbit coupling, which narrows the ground state's gap by 0.07 eV. Unless it is said below, a deep level stays put while those edges move, so its depth changes by that edge's shift.", "The level (0/−1) is shallow: no deeper state of its hole was found by a search that began in PBEsol, and a hydrogen-like model with a calculated band mass of 0.84 free-electron masses binds it by roughly 0.039 eV.", "At a charge of −1, it has 7 S at 2.75 to 3.21 Å, where Bi had 7 S at 2.64 to 3.19 Å.", "These energies put the crystal 28 meV per atom above its competing phases of other formulas, which is within the functional's error, so it is taken as level with them, which narrows the chemical potentials' range or fixes them.", "Spin–orbit coupling is left out, and could move a level in the 6p shell of Pb by half an eV or more, though hardly one in its 6s shell. This method can miss carriers that trap themselves on low-spin Co in its oxides, so it may miss one on Ir here, and a shallow level may in truth be deep.", "With the Fermi level less than 0.56 eV below the conduction-band bottom its energy is below zero, so it would form until it had pushed the Fermi level back.", "The remaining notes are on the crystal's structure and ground state.", "Spin–orbit coupling narrows the gap in r²SCAN little, if at all. In our tests on such compounds of Pb, Bi or Po, that gap was typically 20 to 30% narrower than HSE06's, which may itself be too wide."]}, "run_times": {"this_property": ["Our DFT code, r²SCAN single point (20 atoms, 24 k-points): 22 s on 4 vCPUs (AMD EPYC).", "Our DFT code, r²SCAN single point (20 atoms, 100 k-points): 16 s on 16 vCPUs (AMD EPYC).", "Our DFT code, HSE06 single point with band energies (20 atoms, 48 k-points, bands at 4 k-points): 3.1 min on 32 vCPUs (AMD EPYC).", "Our DFT code, r²SCAN single point with band energies (20 atoms, 70 k-points, bands at 4 k-points): 10 s on 16 vCPUs (AMD EPYC).", "Our DFT code, r²SCAN DFPT Γ-point phonons, permittivity and Born charges with their ground state (20 atoms, 70 k-points, further k-points of its own for the field's response): 3.5 min on 16 vCPUs (AMD EPYC).", "pydefect, finite-size charge corrections, 7 runs: 2 to 3 s each on 4 vCPUs (AMD EPYC), summing to 16 s.", "Its runs, timed or not, include those on the perfect crystal, and any on an element, but not those behind its hull of competing phases."]}}